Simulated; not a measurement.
{"formula": "Pb2TmSbO6", "space_group": "C2/c", "property": "refractive index and optical absorption", "method": {"name": "r²SCAN by independent particles, moved to HSE06's gap, without excitons, local fields, phonons or spin–orbit coupling", "program": "our DFT code", "known_error": "We have no test with 4f electrons held in the core, and in our tests on 54 other crystals with direct gaps over 1.2 eV, it missed the refractive index measured below the gap by 3% on average."}, "notes": ["If p, d or f levels of Pb and Sb form a band edge, spin–orbit coupling mixes them, which can shrink the spread between polarisations. The 4f electrons of Tm are held in the core, so every transition from or to them is missing, and the real crystal can absorb light below these onsets.", "The onsets share the error of HSE06's gap. In our tests on 56 compounds of Tl, Pb or Bi, HSE06 without spin–orbit coupling missed the measured gap by 0.5 eV on average, and was usually too wide.", "Coordinates of k are in the reciprocal axes of the conventional cell.", "The remaining notes are on the crystal's structure and ground state.", "Tm is calculated as trivalent, with its 4f electrons held in the core, so their moment and levels are left out. Its PAW file is pslibrary's, regenerated with an added f projector that was set by agreement with VASP.", "Tm's empty 4f level may really lie below the conduction band, and narrow the gap.", "The gap in r²SCAN is usually too narrow, unless a real 4f level lies inside it.", "With spin–orbit coupling a gap in r²SCAN is usually too narrow, so it needn't be nearer the real one than the gap without.", "The ground state's values with spin–orbit coupling are our DFT code's without it, plus the changes that VASP finds in r²SCAN, since our DFT code can't add it with our PAW files that hold 4f electrons in the core."], "caution": "Some of these results are doubtful; see the notes after them.", "values": {"refractive_index_at_long_wavelengths": 2.23, "electronic_permittivity": 4.95, "refractive_index_at_589_nm": 2.3, "birefringence_at_long_wavelengths": 0.006, "birefringence_at_589_nm": 0.006, "abbe_number": 23, "onset_of_direct_absorption_at_1_per_μm_eV": 3.97, "onset_above_band_gap_eV": 0.04, "onset_of_direct_absorption_at_10_per_μm_eV": 4.56, "direct_absorption_at_589_nm_per_μm": 0, "efficiency_of_an_ideal_solar_cell_0.5_μm_thick_by_direct_absorption_percent": 0.0}, "structure": {"cell": {"a": 10.132, "b": 5.83, "c": 10.116, "beta": 108.8}, "sites": [["Pb", "8f", 0.1313, 0.2153, 0.628], ["Tm", "4e", 0, 0.2529, 0.25], ["Sb", "4c", 0.25, 0.25, 0], ["O", "8f", 0.1014, 0.2089, 0.0884], ["O", "8f", 0.1462, 0.0315, 0.8521], ["O", "8f", 0.1535, 0.488, 0.381]], "relaxed_in": "r²SCAN", "starting_structure": "a calculated one from the Materials Project"}, "ground_state": {"method": "r²SCAN", "program": "our DFT code", "energy_above_hull_meV_per_atom": 18, "magnetic_order_without_4f_moments": "none"}, "notes_on_the_results": {"notes": ["Every transition is moved up by 0.64 eV, which makes the least direct gap 3.93 eV, as in HSE06. That is also its band gap.", "The transition across r²SCAN's least direct gap, at the zone-boundary point k = (1, 0, 0), is allowed: its Kane energy 2|p|²/m is 3.07 eV, as a mean over polarisations.", "Some polarisation reaches 1 per μm at 3.93 eV, and at 4.17 eV all of them do, a spread of 0.24 eV. The first polarisation lies at 35° from a and the last along b, 90° apart.", "Up to 11 eV, the mean ε₂, smoothed by 0.1 eV, has a peak of 8.4 at 6.8 eV.", "Spin–orbit coupling, which is left out, narrows the least direct gap by an estimated 0.24 eV, and may move the onsets by as much.", "The remaining notes are on the crystal's structure and ground state.", "The ground state's band edges weren't searched for again with spin–orbit coupling, so its gap with that may be too wide."]}, "run_times": {"this_property": ["Our DFT code, HSE06 single point with band energies (20 atoms, 24 k-points, bands at 4 k-points): 1.9 min on 16 vCPUs (AMD EPYC).", "Our DFT code, r²SCAN single point with independent-particle optics (20 atoms, 64 k-points, 161 bands, k·p interpolation between the k-points): 2.1 min on 4 vCPUs (AMD EPYC).", "Our DFT code, r²SCAN single point with independent-particle optics (20 atoms, 64 k-points, 1 k-point for the optics, 42 empty bands): 31 s on 4 vCPUs (AMD EPYC).", "Together these used 40 vCPU-minutes."]}}